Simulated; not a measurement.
{"step": "Co(CH2CHCH2)* + H* → Co* + CH3CHCH2*", "face": "Co(0001)", "about": "Part of a network of reactions for the thermal atomic layer deposition of Co on itself. The slab was cut from the crystal at rev-vdW-DF2's lattice (a = 2.478, c = 4.003 Å), and is 6.0 Å thick, with its lowest 50% of atoms held. It's a magnet in rev-vdW-DF2, with up to 1.7 μB on an atom, and the learned potentials that proposed its structures take no spin. In rev-vdW-DF2's tests of this slab with Cl, CO and an adatom, a finer k-mesh than the energies' moved an energy of adsorption by up to 0.02 eV (1.2%), a wider cell (where the site was the same) by 0.01 eV (0.7%), and more held layers by 0.02 eV (0.9%), where the percentages are of those energies' mean size. r²SCAN+rVV10 makes the clean slab a stronger magnet than rev-vdW-DF2 does (1.80 μB an atom against 1.67), and can stand apart on it: counted from CH₄ and H₂, it puts a C atom 0.67 eV higher, against at most 0.13 on the pure metals without spin.", "method": "Plane-wave PAW DFT in our DFT code. rev-vdW-DF2 made the structures and vibrations, from starts that learned potentials proposed, and r²SCAN+rVV10, optB88-vdW and RPBE are single points on those structures. optB88-vdW is close kin to rev-vdW-DF2, so their agreement shows little, and RPBE has no dispersion, so it binds large fragments too weakly. A star marks what is adsorbed. Each fragment is alone in its cell on a clean face, where a film that grows is crowded and rough. Energies are electronic, with no zero-point energy unless they say so. The slab is Co64, with its lowest 32 atoms held, in a cell of 0.85 nm² by 22.5 Å, with a dipole correction. Its k-mesh is 2×2 shifted for structures and 3×3 shifted for energies, which are extrapolated from a Gaussian smearing of 0.2 eV. Each energy had a search for lower electronic states. rev-vdW-DF2's also tested for a magnet, and the other methods have spin only where it found one. Wavenumbers are with the slab held still, so by the reduced mass the stretch of a bond to one of its atoms is too low, by up to about half where that atom is much the lighter. Reactants and products are each at their lowest found, and apart, from runs that aren't among those timed here. Atoms count as bonded within 1.22 times the sum of their covalent radii plus 0.1 Å, and hollows of different stacking aren't told apart.", "search": "The learned potential PET-MAD began 32 scans, and refined the lowest, which it also tried at 24 other places. Another learned potential climbed from 32 copies of the lowest tops. DFT tried 3 of the lowest paths, and a lower one may exist. Moves between sites and conformers are taken to be faster than the step. One calculator jumped between all these structures, which is the likely cause of any warning on its trajectory's energy.", "known_errors": ["Against 15 barriers of small molecules on Ru, Rh, Ir and NiAl, derived from measurements (three are those of functionals that match molecular beams, one of them RPBE), the mean absolute error was 0.41 eV (46% of the mean size) in rev-vdW-DF2, 0.50 (55%) in r²SCAN+rVV10, 0.35 (39%) in optB88-vdW and 0.16 (18%) in RPBE. On average rev-vdW-DF2 put the 7 from the gas 0.56 eV (77%) too low, the 5 splittings on the surface 0.29 eV (31%) too low and the 3 recombinations 0.28 eV (22%) too high. In rev-vdW-DF2, 29 differences between them of over 0.2 eV (0.87 on average) were 58% off, and 86% had the right sign. So rev-vdW-DF2 missed our pass mark (0.2 eV and 25%, with differences under 50% off and 85% right in sign). RPBE met it. Trends between faces are barely tested. No measured case had a halogen, a precursor or a large ligand, or was on Mo or a silicide.", "In all 26 whole reactions that were checked against tabulated enthalpies (of metal halides, carbonyls and RuO₄), all four methods put the way from the gaseous precursor to the film too far uphill, by a mean 1.6 to 1.9 eV a molecule (47% to 57% of the mean size). Their spread doesn't show this error, and how it's shared among the steps is unknown.", "A random 162 steps were searched again on PET-MAD alone, about three times as hard and from another seed. In rev-vdW-DF2 its top was over 0.1 eV lower (about 14% of a typical barrier) in 24, and that much higher in 11. Only 10 of the lower ones were converged saddles that lead to the products, and those were at most 0.5 eV lower.", "As a test of the program alone, VASP made r²SCAN+rVV10 single points on the same structures for 1099 steps of smaller fragments without spin. Its barriers differed from our DFT code's by a mean 0.004 eV (0.6% of their mean size), and by at most 0.03."], "outcome": "The top is a saddle that was converged on DFT's forces, with a negative curvature along its mode. DFT relaxations from its two sides gave the structures before and after it. Those could stop at 0.05 eV/Å, so either may be a shelf and no true minimum.", "top_above_the_reactants_eV": {"r²SCAN+rVV10": 1.14, "optB88-vdW": 1.11, "RPBE": 1.22}, "reaction_energy_eV": {"rev-vdW-DF2": 0.14, "r²SCAN+rVV10": 0.15, "optB88-vdW": 0.09, "RPBE": -0.01, "range": "0.16 eV, of values near zero (0.06 eV without RPBE)", "signs": "too near zero to tell"}, "rates": {"about": "By transition-state theory, at kT/h over the highest in free energy of the top and the two sides, with no tunnelling, diffusion or count of equivalent paths. Where two fragments meet, a constant is per site, and is to be multiplied by both coverages. The adsorbate's atoms vibrate harmonically on a rigid slab, with imaginary modes and those under 50 cm⁻¹ raised to that, which understates the entropy of what is loosely bound.", "°C": [200, 300, 400], "forward": {"rev-vdW-DF2_zero_point_change_to_the_top_eV": -0.02, "rev-vdW-DF2_prefactor_over_the_top_at_300_°C_per_s": "1.2e+13", "log10_rate_constant_per_s": {"rev-vdW-DF2": [1.9, 3.9, 5.3], "r²SCAN+rVV10": [1.1, 3.3, 4.8], "optB88-vdW": [1.4, 3.5, 5.0], "RPBE": [0.2, 2.5, 4.1], "range": [1.7, 1.4, 1.2], "range_without_RPBE": [0.8, 0.6, 0.5]}}, "backward": {"rev-vdW-DF2_zero_point_change_to_the_top_eV": -0.16, "rev-vdW-DF2_prefactor_over_the_top_at_300_°C_per_s": "4.6e+12", "log10_rate_constant_per_s": {"rev-vdW-DF2": [4.4, 5.9, 7.0], "r²SCAN+rVV10": [3.8, 5.4, 6.5], "optB88-vdW": [3.4, 5.1, 6.3], "RPBE": [1.1, 3.2, 4.7], "range": [3.3, 2.7, 2.3], "range_without_RPBE": [1.0, 0.8, 0.7]}}}, "in_rev-vdW-DF2": {"apart": {"Co(CH2CHCH2)*": "Co to 3 Co; C to 1 Co; C to 3 Co", "H*": "H to 3 Co", "Co*": "Co to 3 Co", "CH3CHCH2*": "C to 3 Co; C to 1 Co"}, "along_the_path": {"before": {"eV_against_the_top_on_the_structures_mesh": -0.88, "parting_Co1–C2_Å": 1.97, "forming_C2–H10_Å": 3.6, "bonded": "Co to 4 Co; C to 1 Co; C to 3 Co; H to 3 Co"}, "top": {"eV_against_the_top_on_the_structures_mesh": 0.0, "parting_Co1–C2_Å": 3.4, "forming_C2–H10_Å": 1.46, "bonded": "Co to 3 Co; C to 1 Co; C to 2 Co (×2); H to 1 Co"}, "after": {"eV_against_the_top_on_the_structures_mesh": -0.77, "parting_Co1–C2_Å": 3.2, "forming_C2–H10_Å": 1.1, "bonded": "Co to 3 Co; C to 1 Co; C to 3 Co"}}, "at_the_top": {"bonds_to_the_slab_Å": {"Co1–Co(s)": [2.19, 2.26, 2.29], "C2–Co(s)": [2.12], "C5–Co(s)": [2.17, 2.27], "C7–Co(s)": [2.15, 2.15], "H10–Co(s)": [1.6]}, "own_bonds_Å": {"C2–C5": 1.47, "C5–C7": 1.46}, "bader_charge_e": -0.47, "bader_charges_e": {"Co1": 0.01, "C2": -0.12, "C5": -0.15, "C7": -0.31}, "work_function_eV": {"clean": 5.21, "with_it": 4.03}, "d_band_centre_of_the_bonded_atoms_when_clean_eV": -1.39, "moment_of_the_cell_μB": {"clean": 106.89, "with_it": 107.44}, "largest_move_of_a_slab_atom_Å": 0.21, "wavenumbers_cm-1": "883i 97 108 126 146 166 237 265 338 363 453 463 614 803 860 890 957 1001 1090 1112 1160 1296 1353 1403 1633 2647 2960 2965 2991 3033", "structure_Å": "Co1 0.00 0.00 1.67; C2 2.92 1.63 2.30; H3 1.97 1.58 2.86; H4 3.62 2.34 2.76; C5 3.52 0.33 1.97; H6 2.99 -0.55 2.36; C7 4.96 0.24 1.73; H8 5.53 -0.54 2.25; H9 5.46 1.24 1.90; H10 2.56 2.63 1.30; Co(s) -1.16 -0.73 -0.03; Co(s) 1.41 -0.71 0.01; Co(s) 0.15 1.52 0.01; Co(s) 2.66 1.47 0.21; Co(s) 3.91 -0.63 0.06; Co(s) 5.21 1.50 -0.01"}}, "run_times": ["a search for a fragment's poses with the learned potential PET-MAD (73 atoms): 701 s on 16 vCPUs (Intel Xeon).", "a search for a step's saddles with the learned potential PET-MAD (74 atoms): 2,556 s on 16 vCPUs (AMD EPYC).", "rev-vdW-DF2 search for a saddle and its ends in our DFT code, with the learned potential PET-MAD choosing the steps, 2 runs (74 atoms): 981 to 3,115 s each on 16 vCPUs (AMD EPYC, Intel Xeon).", "rev-vdW-DF2 relaxation of a slab in our DFT code (64 atoms): 82 s on 16 vCPUs (Intel Xeon).", "rev-vdW-DF2 single point on a slab in our DFT code, with a search for lower electronic states, 3 runs (64 to 74 atoms): 138 to 502 s each on 16 vCPUs (Intel Xeon).", "r²SCAN+rVV10 single point on a slab in our DFT code, with a search for lower electronic states, 2 runs (64 to 74 atoms): 241 to 547 s each on 16 vCPUs (AMD EPYC, Intel Xeon).", "optB88-vdW single point on a slab in our DFT code, with a search for lower electronic states, 2 runs (64 to 74 atoms): 140 to 277 s each on 16 vCPUs (AMD EPYC, Intel Xeon).", "RPBE single point on a slab in our DFT code, with a search for lower electronic states, 2 runs (64 to 74 atoms): 124 to 538 s each on 16 vCPUs (AMD EPYC, Intel Xeon).", "searches for saddles and their ends with a learned potential, and not DFT (74 atoms): 23 s on one shared H100.", "rev-vdW-DF2 force constants of an adsorbate by finite differences in our DFT code, 2 runs (74 atoms): 628 to 1,407 s each on 16 vCPUs (AMD EPYC, Intel Xeon)."]}